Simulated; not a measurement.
{"formula": "Mg3GeI8", "space_group": "R-3m", "property": "Bader charges", "method": {"name": "r²SCAN+rVV10, with Bader's analysis of the density", "program": "our DFT code", "known_error": "In our tests on over 100 crystals, our DFT code's and VASP's mean charges of an element differed by 0.01 e in the median, and by about 0.3 e at most, in perchlorates, where our DFT code's match a calculation with all the electrons."}, "notes": ["Sites are numbered by element in the order of the structure's list, and are given only where an element's atoms differ by 0.05 e or more.", "A Bader charge is not an oxidation state: in a salt it's usually smaller, and in an alloy it also counts how the atoms share the space.", "Our own script averages the atoms' charges, and gives any maximum of the density on a bond between two like atoms of a non-metal or metalloid to those atoms.", "The values leave out spin–orbit coupling.", "The remaining notes are on the crystal's structure and ground state.", "The gap of a halide in r²SCAN+rVV10 is typically 25 to 35% too narrow, by our tests."], "values": {"mean_charges_e": {"Mg": 1.68, "Ge": 0.75, "I": -0.72}, "charges_of_unlike_sites_e": {"I1": -0.84, "I2": -0.68}, "mean_basin_volumes_Å3": {"Mg": 6.5, "Ge": 18.8, "I": 47.2}}, "structure": {"cell": {"a": 8.356, "c": 20.709}, "sites": [["Mg", "9d", 0.5, 0, 0.5], ["Ge", "3b", 0, 0, 0.5], ["I", "6c", 0, 0, 0.247], ["I", "18h", 0.1634, 0.8366, 0.085]], "relaxed_in": "r²SCAN+rVV10", "starting_structure": "a calculated one from the Alexandria database"}, "ground_state": {"method": "r²SCAN+rVV10", "program": "our DFT code", "energy_above_hull_meV_per_atom": 3, "magnetic_order": "none"}, "notes_on_the_results": {"notes": ["The remaining notes are on the crystal's structure and ground state.", "The crystal's relaxation began in space group C2/m with 12 atoms in the primitive cell, and ended within 0.03 Å of the higher symmetry of space group R-3m."]}, "run_times": {"this_property": ["Our DFT code, r²SCAN+rVV10 single point with Bader charges (12 atoms, 120 k-points): 20 s on 16 vCPUs (Intel Xeon)."]}}